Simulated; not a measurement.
{"formula": "Ca5Sn3O", "space_group": "I4/mcm", "property": "orbital make-up of the electronic states", "method": {"name": "r²SCAN, with Löwdin's projections of the states", "program": "our DFT code", "known_error": "In our tests on 61 crystals, our DFT code and VASP agreed within 0.05 eV on a centre and 1 point on a share nine times in ten, but another choice of orbitals often changes a share by 10 to 60% of itself, and typically moves a centre by 0.1 eV, or by 0.3 for an early metal's d and 0.7 for a metal's p."}, "notes": ["Our DFT code projects the states on free atoms' orbitals, made orthogonal by Löwdin's method, and our own script averages over energy, so counts and shares are approximate.", "A shell's centre is the mean energy of the middle 80% of its filled states, over all its element's atoms, and its marks are the means around their 10% and 90% points. Its count includes its share of the bonds, so a formally empty shell has one too.", "What a shell has below the lowest energy that is counted, as in the 2s bands of N, O and F, is left out, so its count can be short.", "Energies are from the Fermi level, and states are counted down to −12 eV, or −17 for Sn 5s. A shell may have gaps between its marks, so its centre is a mean and needn't be a level. Weight in a distant band can pull a mark far out, and the centre too.", "Densities of states are of both spins, and are converged to about 5%, except beside narrow peaks and in dips. Those at the Fermi level are averaged over about 0.1 eV, so beside a steep edge they take in its tail.", "The rest of the states lies in shells that aren't named, such as most elements' outer s, or in no orbital, as between the atoms. Most metals' empty p shells aren't projected on, so their neighbours' counts and shares take in part of that weight.", "The empty d shell of Ca is projected on for the shares, and not for the counts.", "The d shell of Ca is wide enough to take in part of the neighbours' states, so its weight at the Fermi level can be too high.", "These states are calculated without spin–orbit coupling, which would split Sn 5p."], "caution": "The crystal's structure or ground state is in some doubt; see the notes after the results.", "structure": {"cell": {"a": 8.209, "c": 15.018}, "sites": [["Ca", "4c", 0, 0, 0], ["Ca", "16l", 0.1506, 0.6506, 0.1607], ["Sn", "4a", 0, 0, 0.25], ["Sn", "8h", 0.3753, 0.8753, 0], ["O", "4b", 0, 0.5, 0.25]], "relaxed_in": "r²SCAN", "starting_structure": "a calculated one from the Alexandria database"}, "values": {"filled_shells": {"Sn 5s": {"electrons_per_atom": 1.7, "centre_eV": -6.66, "lower_mark_eV": -8.1, "upper_mark_eV": -4.6}, "Sn 5p": {"electrons_per_atom": 3.9, "centre_eV": -1.19, "lower_mark_eV": -2.8, "upper_mark_eV": -0.3}, "O 2p": {"electrons_per_atom": 5.4, "centre_eV": -3.65, "lower_mark_eV": -3.8, "upper_mark_eV": -3.1}}, "states_at_the_fermi_level_per_eV_per_atom": 0.44, "mean_states_per_eV_per_atom_in_ranges_from_the_fermi_level": {"−1.5 to 0 eV": 0.69, "−0.3 to 0 eV": 0.48, "0 to 0.3 eV": 0.51, "0 to 1.5 eV": 0.17}, "shares_at_the_fermi_level_percent": {"Sn 5p": 63, "Ca 3d": 32, "the rest": 4}, "states_at_the_fermi_level_per_eV_per_atom_of_its_element": {"Ca 3d": 0.26, "Sn 5s": 0.005, "Sn 5p": 0.83, "O 2p": 0.017}}, "ground_state": {"method": "r²SCAN", "program": "our DFT code", "energy_above_hull_meV_per_atom": 85, "magnetic_order": "ferromagnetic", "kind_of_order_is_decided_in_this_method": false}, "notes_on_the_results": {"notes": ["Within 1.5 eV of the Fermi level the density of states, per eV and atom and averaged over about 0.1 eV, is highest (1.08) at −0.60 eV. It stays above half of that from −1.28 to −0.28 eV. Unaveraged, it is under 0.002, as in a gap or a very light band, from about +0.53 to +1.43 eV.", "The remaining notes are on the crystal's structure and ground state.", "The magnetic order is undecided, since the lowest states are too close to rank with confidence. DFT often gives a metal weak moments that the real one lacks, so this one's may not be real."]}, "run_times": {"this_property": ["Our DFT code, r²SCAN single point with density of states, 2 runs (18 atoms, 5×5×5 k-mesh, 9×9×9 k-mesh for the density of states, spin-polarised): 85 s to 1.7 min each on 16 vCPUs (AMD EPYC).", "Of these, the runs added for the analysis of the shells (methods run: r²SCAN) used 23 vCPU-minutes.", "Of these, the runs added for the analysis of the Fermi level (methods run: r²SCAN) used 28 vCPU-minutes.", "A calculation may also rest on runs that weren't added for it."]}}